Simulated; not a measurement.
{"formula": "K5CdF8", "space_group": "I-4", "property": "orbital make-up of the electronic states", "method": {"name": "r²SCAN, with Löwdin's projections of the states", "program": "our DFT code", "known_error": "In our tests on 61 crystals, our DFT code and VASP agreed within 0.05 eV on a centre and 1 point on a share nine times in ten, but another choice of orbitals often changes a share by 10 to 60% of itself, and typically moves a centre by 0.1 eV, or by 0.3 for an early metal's d and 0.7 for a metal's p."}, "notes": ["Our DFT code projects the states on free atoms' orbitals, made orthogonal by Löwdin's method, and our own script averages over energy, so counts and shares are approximate.", "A shell's centre is the mean energy of the middle 80% of its filled states, over all its element's atoms, and its marks are the means around their 10% and 90% points. Its count includes its share of the bonds, so a formally empty shell has one too.", "What a shell has below the lowest energy that is counted, as in the 2s bands of N, O and F, is left out, so its count can be short.", "In our tests against measurement (in arXiv:1505.05245 and arXiv:2007.11150), r²SCAN put the d states of Zn and Cd 1.6 to 3.2 eV too high.", "Energies are from the Fermi level, and states are counted down to −12 eV, or −17 for K 3p and Cd 4d. A shell may have gaps between its marks, so its centre is a mean and needn't be a level. Weight in a distant band can pull a mark far out, and the centre too.", "Densities of states are of both spins, and are converged to about 5%, except beside narrow peaks and in dips. Those at the Fermi level are averaged over about 0.1 eV, so beside a steep edge they take in its tail.", "The empty d shell of K isn't projected on, though those of Ca, Sr and Ba are. So the other atoms' figures take in part of that weight, and can read up to about a fifth higher than they would beside one of those three.", "The rest of the states lies in shells that aren't named, such as most elements' outer s, or in no orbital, as between the atoms. Most metals' empty p shells aren't projected on, so their neighbours' counts and shares take in part of that weight.", "The remaining notes are on the crystal's structure and ground state.", "r²SCAN can give a metal moments that are too large, or that the real one lacks, and can choose the wrong order."], "caution": "The crystal's structure or ground state is in some doubt; see the notes after the results.", "values": {"filled_shells": {"K 3p": {"electrons_per_atom": 6.0, "centre_eV": -9.92, "lower_mark_eV": -10.4, "upper_mark_eV": -9.7}, "Cd 4d": {"electrons_per_atom": 10.0, "centre_eV": -4.79, "lower_mark_eV": -4.9, "upper_mark_eV": -3.2}, "F 2p": {"electrons_per_atom": 5.7, "centre_eV": -1.1, "lower_mark_eV": -2.3, "upper_mark_eV": -0.4}}, "states_at_the_fermi_level_per_eV_per_atom": 0.77, "mean_states_per_eV_per_atom_in_ranges_from_the_fermi_level": {"−1.5 to 0 eV": 1.67, "−0.3 to 0 eV": 0.71, "0 to 0.3 eV": 0.23, "0 to 1.5 eV": 0.047}, "shares_at_the_fermi_level_percent": {"F 2p": 98, "Cd 4d": 1, "the rest": 1}, "states_at_the_fermi_level_per_eV_per_atom_of_its_element": {"Cd 4d": 0.1, "F 2p": 1.31}}, "structure": {"cell": {"a": 7.589, "c": 7.732}, "sites": [["K", "2a", 0, 0, 0], ["K", "8g", 0.1173, 0.2413, 0.6339], ["Cd", "2c", 0, 0.5, 0.25], ["F", "8g", 0.0618, 0.3468, 0.9731], ["F", "8g", 0.0771, 0.2108, 0.2961]], "relaxed_in": "r²SCAN", "starting_structure": "a calculated one from the Alexandria database"}, "ground_state": {"method": "r²SCAN", "program": "our DFT code", "energy_above_hull_meV_per_atom": 43, "magnetic_order": "ferromagnetic", "kind_of_order_is_decided_in_this_method": false}, "notes_on_the_results": {"notes": ["Within 1.5 eV of the Fermi level the density of states, per eV and atom and averaged over about 0.1 eV, is highest (3.10) at −0.70 eV. It stays above half of that from −0.97 to −0.48 eV. Within 1.5 eV of the Fermi level it is lowest (0.000) at the upper end of that range.", "The remaining notes are on the crystal's structure and ground state.", "The magnetic order is undecided, since the lowest states are too close to rank with confidence.", "The ground state's Fermi level lies less than 0.1 eV below a gap of about 5.9 eV, with 1 hole between them for every 14 atoms. The crystal's carriers and moments are those of holes in its anions' p bands. A functional without exact exchange spreads such holes too far, and so can a hybrid on the same symmetric structure. A real crystal would probably trap them, on single anions or in bonds between two, and not be a magnetic metal."]}, "run_times": {"this_property": ["Our DFT code, r²SCAN single point with density of states (14 atoms, 7×7×7 k-mesh, 12×12×12 k-mesh for the density of states, spin-polarised): 2.7 min on 16 vCPUs (Intel Xeon)."]}}